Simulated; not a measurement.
{"formula": "Pd3Bi2Sb2", "space_group": "C2/m", "property": "band gap", "method": {"name": "HSE06, without phonons or spin–orbit coupling, but for the values that name the coupling", "program": "dft", "known_error": "In our tests HSE06 closed several narrow gaps, of up to 0.3 eV, and an optical one of 0.75 eV. A zero can also be false where the real crystal has a lower symmetry."}, "values": {"band_gap_eV": 0.0, "band_gap_with_spin_orbit_eV": 0.0}, "structure": {"cell": {"a": 13.686, "b": 4.265, "c": 5.575, "beta": 98.51}, "sites": [["Pd", "2a", 0, 0, 0], ["Pd", "4i", 0.2114, 0, 0.8101], ["Bi", "4i", 0.4325, 0, 0.251], ["Sb", "4i", 0.1764, 0, 0.2963]], "relaxed_in": "r²SCAN", "starting_structure": "a calculated one from the Alexandria database"}, "ground_state": {"method": "r²SCAN", "program": "dft", "energy_above_hull_meV_per_atom": 70, "band_gap_eV": 0.0, "band_gap_with_spin_orbit_eV": 0.0, "magnetic_order": "none"}, "notes_on_the_results": {"notes": ["When HSE06 is made self-consistent with spin–orbit coupling, there is still no gap."]}, "run_times": {"this_property": ["HSE06 single point with band energies (7 atoms, 100 k-points, bands at 9 k-points): 29 s on 16 vCPUs (AMD EPYC).", "r²SCAN+SOC single point with band energies (7 atoms, 192 k-points, with a search for the band edges over many further k-points): 21 s on 16 vCPUs (AMD EPYC).", "HSE06+SOC single point with band energies (7 atoms, 100 k-points, bands at 2 k-points): 1.8 min on 32 vCPUs (AMD EPYC).", "Together these used 71 vCPU-minutes."]}}